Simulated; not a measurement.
{"formula": "Rb2GeOSe2", "space_group": "P-1", "property": "spin–orbit splittings at the band edges", "method": {"name": "r²SCAN with spin–orbit coupling", "program": "dft", "known_error": "In our tests on 11 semiconductors with no atom heavier than tellurium, r²SCAN's split-off energies were typically 5% under the measured ones (in Carrier and Wei, arXiv:cond-mat/0403409), while its gaps are usually too narrow, and its spin splittings have had only one test against measurement (Sakano et al., arXiv:1205.3005)."}, "notes": ["The bands, and so the gap, were made self-consistent with spin–orbit coupling, with no atom moved.", "The crystal has an inversion, which with time reversal keeps every level twofold, so no band's spins are split.", "Coordinates of k are in the reciprocal axes of the conventional cell.", "The remaining notes are on the crystal's structure and ground state.", "The gap in r²SCAN+rVV10 is typically 20 to 30% too narrow, by our tests."], "caution": "The crystal's structure or ground state is in some doubt; see the notes after the results.", "values": {"r²SCAN_gap_without_the_coupling_eV": 2.73, "r²SCAN_gap_with_the_coupling_eV": 2.7, "valence_top_at": "zone-boundary point k = (0, 0.5, 0)", "conduction_bottom_at": "Γ", "valence_spin_splitting_meV": 0, "valence_spin_splitting_coefficient_α_eV_Å": 0, "conduction_spin_splitting_meV": 0, "conduction_spin_splitting_coefficient_α_eV_Å": 0}, "structure": {"cell": {"a": 7.145, "b": 8.757, "c": 6.96, "alpha": 85.34, "beta": 84.31, "gamma": 56.64}, "sites": [["Rb", "2i", 0.0372, 0.1279, 0.1821], ["Rb", "2i", 0.3469, 0.2884, 0.6701], ["Ge", "2i", 0.4039, 0.4593, 0.1527], ["O", "2i", 0.3418, 0.5361, 0.9003], ["Se", "2i", 0.1495, 0.6883, 0.3541], ["Se", "2i", 0.4969, 0.838, 0.81]], "relaxed_in": "r²SCAN+rVV10", "starting_structure": "a calculated one from the Open Quantum Materials Database"}, "ground_state": {"method": "r²SCAN+rVV10", "program": "dft", "energy_above_hull_meV_per_atom": 0, "magnetic_order": "none"}, "notes_on_the_results": {"notes": ["Without the coupling, neither edge is a threefold level that lies clear of the other bands, so no split-off energy is given.", "The remaining notes are on the crystal's structure and ground state.", "The crystal's relaxation moved far from the starting structure."]}, "run_times": {"this_property": ["r²SCAN single point (12 atoms, 36 k-points): 29 s on 4 vCPUs (Intel Xeon).", "r²SCAN single point (12 atoms, 120 k-points): 17 s on 16 vCPUs (Intel Xeon).", "r²SCAN single point with band energies, 2 runs (12 atoms, 36 k-points): 5 s (bands at 29 k-points) and 26 s (bands at 112 k-points) on 16 vCPUs.", "r²SCAN+SOC single point with band energies (12 atoms, 36 k-points, with a search for the band edges over many further k-points): 21 s on 16 vCPUs (Intel Xeon).", "Together these used 20 vCPU-minutes."]}}